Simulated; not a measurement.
{"material": "amorphous SiO₂/largely crystalline HfO₂ with an oxide layer of 75% Te and 25% Zr", "family": "dipole layers between amorphous silica and largely crystalline hafnia", "design": {"dopant": "Te", "codopant": "Zr", "share": 25}, "added_cations_1e14_per_cm2": {"Te": 5.44, "Zr": 1.81}, "method": "Learned potentials made this structure. NEP89 quenched the two films, and PET-MAD relaxed them, and then, with every mass set to 25 u, melted the middle of the stack at 5000 K, held it at 3200 K for 4.5 ps, cooled it to 1400 K in 9 ps and then to 100 K, and relaxed it. r²SCAN at 500 eV (PAW, Γ point, dipole correction) then relaxed it for up to 12 steps, towards 0.12 eV/Å. Atoms tagged 0 stayed where the potentials put them, and those tagged 2 moved as one body. The undoped stacks' and crystalline oxides' values were calculated beforehand in the DFT code, with the same PAW files. A threshold shift is the vacuum step of a blank, which is the same stack with a layer of HfO₂, less this stack's.", "check_against_measurements": "This method missed its check: for six elements, differences between mean shifts were 0.32 V off, where 0.25 was allowed and predicting no change gives 0.44. That supports a large change's direction, and not its size. The other quantities are unchecked. No measured shift was compared for Te. No measured shift was compared for Zr.", "limits": "There is no silicon channel, gate metal or fixed charge, and the layer was put at the interface by hand. The potentials have no explicit long-range electrostatics. PET-MAD's energies favour large dipoles more than r²SCAN's do, so it probably exaggerates differences between layers. The slab's free faces can set its gap. The melt's height is fixed by an assumed volume for each oxide, which the added thickness mostly repeats.", "note": "This is one small glass. Its step scatters from glass to glass by 0.6 to 1.2 V, depending on the layer, so only the mean of many is a prediction. A state's shares are as the DFT code divides it among the atoms, and another division would give other shares.", "zero_of_the_shifts": "The blank only adds HfO₂ to HfO₂, which should shift nothing, yet its vacuum step lies 0.26 ± 0.05 V from that of the stack with no layer, for an unknown cause. So the zero of these shifts is unsure by about that much, and those from the blank were mostly more negative than the measured ones.", "threshold_shift_of_all_cells_V": {"mean": -0.697, "standard_error": 0.067, "cells": 126, "mean_from_the_stack_with_no_layer": -0.439}, "r2SCAN": {"vacuum_step_hafnia_less_silica_eV": -0.874, "slab_gap_eV": 3.412, "highest_filled_state_shares": {"O": 0.95, "Si": 0.0, "Hf": 0.04, "Te": 0.0, "Zr": 0.0}, "lowest_empty_state_shares": {"O": 0.46, "Si": 0.02, "Hf": 0.01, "Te": 0.5, "Zr": 0.01}, "threshold_shift_V": -0.588, "largest_force_left_eV_per_angstrom": 0.113, "dopants": {"Te": {"effective_coordination_number": 3.06, "oxygen_bond_angstrom": 1.904, "share_of_its_oxygens_on_Si": 0.33, "share_of_its_oxygens_on_Hf": 0.44}, "Zr": {"effective_coordination_number": 5.2, "oxygen_bond_angstrom": 2.082, "share_of_its_oxygens_on_Si": 0.36, "share_of_its_oxygens_on_Hf": 0.45}}, "Si_O_Si_bridges": 41, "oxygens_on_one_Si": 14, "O_O_bonds": 0}, "structure_from_the_learned_potentials": {"cell_angstrom": [10.5, 10.5, 30.0], "elements": "O Si O O O O O O O O O O O Si Si Si O O Si Si O O O O Si Si O Si Si O Si O Si O O O O Si O Si Si O O O Si O O O O O Si O O O O O O O Si O Si O Si O O Si Si Si Si O O O Hf O O Hf Hf O O O O O O O O O O O O Hf O O O Hf O Hf O O O O O O Hf O Hf O O Hf Hf Hf O O Hf O O O Hf Hf O O O O Hf O Hf Hf O Hf O Hf O Hf O O Hf Hf O O O Hf O O O Hf O O Te O O O O O Zr Te O O Zr Te Te O Te O O Te O O O O", "tags": "011001110001000011001101111100011001001110000010100101100001111000110011111211222221112122211112112122211122112122221122112121221122211222111212111111111111111111111111", "positions_angstrom": [[9.02, 7.674, 6.211], [5.066, 7.919, 17.294], [3.724, 7.645, 10.584], [6.569, 7.898, 8.821], [5.704, 0.952, 7.862], [4.6, 6.637, 13.049], [5.883, 3.994, 12.558], [1.998, 5.991, 13.084], [7.184, 9.766, 6.273], [5.627, 4.313, 5.645], [6.888, 3.154, 7.53], [9.139, 4.311, 12.868], [9.786, 10.264, 6.17], [10.114, 6.482, 6.549], [3.222, 9.884, 6.491], [6.782, 3.162, 5.901], [6.356, 6.968, 17.142], [0.726, 2.355, 14.447], [4.653, 4.762, 6.91], [9.652, 3.538, 6.185], [5.788, 6.136, 10.608], [1.228, 7.276, 10.948], [3.261, 10.345, 8.043], [2.408, 8.394, 13.331], [4.945, 3.55, 11.312], [2.294, 7.883, 9.883], [1.878, 9.465, 9.893], [2.56, 4.578, 12.442], [9.175, 4.836, 8.807], [6.327, 1.685, 5.411], [5.993, 0.391, 6.339], [6.843, 10.139, 10.145], [4.928, 7.174, 11.556], [0.166, 2.249, 6.044], [3.303, 5.57, 6.486], [1.19, 3.972, 11.863], [5.41, 5.811, 7.876], [2.508, 6.942, 6.903], [3.647, 4.593, 11.195], [3.235, 1.101, 11.522], [7.701, 8.861, 9.52], [2.224, 7.022, 8.496], [3.272, 8.268, 6.411], [9.987, 6.098, 8.141], [8.67, 9.215, 6.701], [1.891, 0.118, 5.87], [8.482, 8.152, 10.76], [4.352, 3.371, 7.747], [5.644, 2.971, 9.922], [10.084, 5.055, 5.739], [0.534, 0.724, 6.573], [9.676, 4.234, 10.244], [1.067, 7.062, 6.192], [4.234, 10.364, 11.197], [5.464, 4.317, 18.738], [8.748, 9.251, 8.323], [8.274, 3.358, 5.33], [9.363, 3.619, 7.769], [5.638, 2.512, 8.336], [2.559, 1.545, 10.094], [5.809, 10.022, 11.405], [4.231, 2.244, 11.955], [10.114, 3.682, 11.693], [4.597, 10.316, 5.771], [0.81, 0.624, 8.203], [6.348, 6.304, 9.076], [1.399, 7.427, 12.548], [0.553, 1.333, 13.124], [2.168, 0.381, 9.092], [7.698, 5.417, 9.071], [5.836, 8.484, 11.858], [10.112, 2.064, 11.984], [10.244, 7.524, 19.432], [8.037, 3.908, 18.056], [7.397, 8.955, 21.029], [2.053, 0.8, 24.238], [2.958, 7.892, 19.549], [3.896, 5.998, 20.279], [3.802, 7.199, 24.67], [3.802, 10.006, 24.61], [7.301, 10.008, 24.618], [7.304, 1.949, 24.668], [3.803, 4.757, 24.615], [5.578, 1.501, 18.02], [6.927, 3.565, 20.899], [7.012, 6.399, 19.809], [9.043, 4.803, 22.662], [6.819, 4.865, 14.848], [9.051, 7.525, 22.854], [9.052, 0.803, 24.24], [5.551, 10.051, 22.656], [6.998, 2.311, 14.721], [10.355, 8.715, 21.009], [5.616, 9.796, 20.451], [0.15, 3.134, 17.112], [2.053, 6.051, 24.242], [1.439, 6.733, 20.267], [4.178, 5.422, 15.641], [9.042, 10.052, 22.656], [0.491, 0.769, 20.304], [7.3, 4.759, 24.624], [5.552, 4.803, 22.661], [5.554, 0.802, 24.242], [2.149, 4.592, 18.52], [5.704, 5.21, 20.597], [2.616, 1.822, 18.655], [3.802, 1.947, 24.668], [0.303, 3.388, 23.142], [10.008, 3.624, 18.976], [2.181, 4.821, 20.536], [2.05, 4.799, 22.66], [4.07, 8.55, 21.062], [3.804, 8.637, 23.139], [2.053, 2.272, 22.85], [5.553, 7.524, 22.857], [2.05, 10.048, 22.655], [3.859, 4.907, 17.624], [6.943, 2.529, 19.219], [0.3, 10.007, 24.608], [0.303, 7.199, 24.668], [4.394, 0.841, 20.735], [1.203, 8.285, 18.276], [0.303, 8.636, 23.138], [3.502, 3.327, 21.015], [7.303, 3.392, 23.145], [8.954, 10.43, 20.574], [7.304, 7.201, 24.67], [3.803, 3.388, 23.142], [8.949, 1.991, 19.377], [5.061, 3.665, 14.492], [0.304, 1.948, 24.667], [9.051, 6.053, 24.245], [5.555, 2.275, 22.856], [9.159, 6.044, 14.967], [7.762, 5.89, 18.078], [5.554, 6.052, 24.246], [9.053, 2.276, 22.854], [0.301, 4.757, 24.613], [5.138, 8.984, 18.533], [2.565, 1.306, 20.699], [9.347, 7.085, 17.373], [2.052, 7.522, 22.852], [0.722, 0.513, 16.636], [7.302, 8.642, 23.142], [3.988, 3.129, 16.536], [1.373, 6.945, 15.634], [3.871, 1.373, 17.264], [4.596, 1.501, 14.626], [2.569, 9.924, 19.528], [4.504, 8.393, 15.831], [8.034, 8.785, 13.685], [10.244, 0.095, 13.768], [3.419, 7.118, 14.654], [6.267, 0.625, 14.482], [3.257, 3.878, 13.693], [2.014, 0.914, 12.558], [0.85, 10.303, 18.562], [10.123, 7.6, 15.634], [10.083, 1.816, 15.89], [9.446, 9.524, 18.826], [7.875, 5.626, 13.535], [7.064, 0.748, 20.186], [0.581, 3.554, 20.74], [9.209, 9.241, 12.374], [10.348, 7.719, 13.024], [6.435, 0.516, 12.554], [9.547, 5.575, 19.325], [3.783, 6.986, 17.846]]}, "structure_after_r2SCAN": {"cell_angstrom": [10.5, 10.5, 30.0], "elements": "O Si O O O O O O O O O O O Si Si Si O O Si Si O O O O Si Si O Si Si O Si O Si O O O O Si O Si Si O O O Si O O O O O Si O O O O O O O Si O Si O Si O O Si Si Si Si O O O Hf O O Hf Hf O O O O O O O O O O O O Hf O O O Hf O Hf O O O O O O Hf O Hf O O Hf Hf Hf O O Hf O O O Hf Hf O O O O Hf O Hf Hf O Hf O Hf O Hf O O Hf Hf O O O Hf O O O Hf O O Te O O O O O Zr Te O O Zr Te Te O Te O O Te O O O O", "tags": "011001110001000011001101111100011001001110000010100101100001111000110011111211222221112122211112112122211122112122221122112121221122211222111212111111111111111111111111", "positions_angstrom": [[9.02, 7.674, 6.211], [5.361, 7.968, 16.9], [3.777, 7.665, 10.532], [6.569, 7.898, 8.821], [5.704, 0.952, 7.862], [4.623, 6.585, 12.976], [5.967, 3.963, 12.48], [2.054, 5.909, 13.034], [7.184, 9.766, 6.273], [5.627, 4.313, 5.645], [6.888, 3.154, 7.53], [9.292, 4.266, 12.869], [9.786, 10.264, 6.17], [10.114, 6.482, 6.549], [3.222, 9.884, 6.491], [6.782, 3.162, 5.901], [6.646, 7.015, 16.833], [0.774, 2.335, 14.186], [4.653, 4.762, 6.91], [9.652, 3.538, 6.185], [5.798, 6.114, 10.591], [1.288, 7.226, 10.906], [3.261, 10.345, 8.043], [2.5, 8.336, 13.244], [4.99, 3.501, 11.287], [2.331, 7.89, 9.865], [1.888, 9.466, 9.898], [2.63, 4.502, 12.408], [9.175, 4.836, 8.807], [6.327, 1.685, 5.411], [5.993, 0.391, 6.339], [6.932, 10.118, 10.15], [4.961, 7.169, 11.52], [0.166, 2.249, 6.044], [3.303, 5.57, 6.486], [1.276, 3.88, 11.8], [5.41, 5.811, 7.876], [2.508, 6.942, 6.903], [3.694, 4.524, 11.144], [3.316, 1.059, 11.465], [7.727, 8.82, 9.512], [2.224, 7.022, 8.496], [3.272, 8.268, 6.411], [9.987, 6.098, 8.141], [8.67, 9.215, 6.701], [1.891, 0.118, 5.87], [8.506, 8.043, 10.707], [4.352, 3.371, 7.747], [5.686, 2.932, 9.907], [10.084, 5.055, 5.739], [0.534, 0.724, 6.573], [9.711, 4.261, 10.233], [1.067, 7.062, 6.192], [4.322, 10.336, 11.13], [5.856, 4.245, 18.33], [8.748, 9.251, 8.323], [8.274, 3.358, 5.33], [9.363, 3.619, 7.769], [5.638, 2.512, 8.336], [2.645, 1.548, 10.048], [5.884, 9.992, 11.395], [4.306, 2.184, 11.946], [10.194, 3.635, 11.636], [4.597, 10.316, 5.771], [0.81, 0.624, 8.203], [6.348, 6.304, 9.076], [1.493, 7.343, 12.498], [0.592, 1.259, 12.942], [2.168, 0.381, 9.092], [7.698, 5.417, 9.071], [5.892, 8.454, 11.84], [10.161, 2.0, 11.799], [10.634, 7.616, 19.109], [8.458, 3.99, 17.668], [7.779, 9.036, 20.652], [2.469, 0.888, 23.862], [3.356, 8.018, 19.119], [4.267, 5.968, 19.527], [4.218, 7.287, 24.294], [4.218, 10.094, 24.235], [7.716, 10.096, 24.242], [7.719, 2.037, 24.293], [4.218, 4.845, 24.24], [5.878, 1.465, 17.676], [7.336, 3.567, 20.479], [7.311, 6.35, 19.496], [9.458, 4.891, 22.286], [7.002, 4.852, 14.749], [9.467, 7.613, 22.479], [9.467, 0.891, 23.865], [5.966, 10.139, 22.281], [7.189, 2.297, 14.594], [10.766, 8.806, 20.654], [5.995, 9.883, 20.096], [0.518, 3.298, 16.711], [2.468, 6.139, 23.867], [1.867, 6.84, 19.915], [4.412, 5.408, 15.443], [9.457, 10.14, 22.281], [0.84, 0.847, 20.04], [7.716, 4.847, 24.248], [5.967, 4.891, 22.286], [5.969, 0.89, 23.866], [2.316, 4.597, 18.206], [6.012, 5.117, 20.202], [2.865, 1.886, 18.404], [4.218, 2.035, 24.292], [0.719, 3.476, 22.767], [10.456, 3.741, 18.616], [2.524, 4.926, 20.203], [2.466, 4.887, 22.284], [4.485, 8.551, 20.675], [4.22, 8.725, 22.764], [2.469, 2.36, 22.475], [5.968, 7.612, 22.481], [2.465, 10.136, 22.279], [4.119, 4.966, 17.449], [7.342, 2.574, 18.766], [0.716, 10.095, 24.232], [0.719, 7.287, 24.292], [4.753, 0.914, 20.416], [1.566, 8.41, 17.931], [0.719, 8.724, 22.763], [3.973, 3.521, 20.651], [7.718, 3.48, 22.77], [9.325, 10.535, 20.22], [7.72, 7.289, 24.295], [4.219, 3.476, 22.766], [9.387, 2.039, 18.872], [5.213, 3.687, 14.397], [0.72, 2.036, 24.292], [9.467, 6.141, 23.87], [5.97, 2.363, 22.481], [9.269, 6.117, 14.93], [8.09, 5.941, 17.758], [5.969, 6.14, 23.87], [9.468, 2.364, 22.478], [0.717, 4.845, 24.238], [5.369, 8.992, 18.18], [2.91, 1.342, 20.419], [9.575, 7.292, 17.167], [2.468, 7.61, 22.477], [0.972, 0.624, 16.355], [7.718, 8.73, 22.767], [4.2, 3.158, 16.38], [1.49, 6.953, 15.484], [4.129, 1.379, 17.007], [4.8, 1.433, 14.632], [2.916, 10.009, 19.253], [4.858, 8.501, 15.439], [8.152, 8.729, 13.571], [10.283, 0.027, 13.593], [3.544, 7.145, 14.617], [6.488, 0.606, 14.454], [3.369, 3.812, 13.64], [2.064, 0.804, 12.442], [1.207, 10.422, 18.269], [10.299, 7.713, 15.426], [10.269, 1.913, 15.735], [9.823, 9.632, 18.498], [8.064, 5.633, 13.473], [7.45, 0.821, 19.772], [0.97, 3.626, 20.433], [9.312, 9.159, 12.248], [10.434, 7.645, 12.958], [6.507, 0.476, 12.54], [9.932, 5.658, 18.972], [3.974, 7.091, 17.291]]}, "run_times": ["melt and quench of 2 cells with the learned potential PET-MAD, 64 runs (168 atoms): 2,189 to 7,628 s each on 4 vCPUs (AMD EPYC, Intel Xeon).", "r²SCAN relaxation, 128 runs (168 atoms): 124 to 956 s each on 16 vCPUs (AMD EPYC, Intel Xeon).", "HSE06 single point, 3 runs (168 atoms): 392 to 545 s each on 16 vCPUs (AMD EPYC)."]}